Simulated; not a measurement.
{"formula": "La2Zr2O7", "space_group": "Fd-3m", "property": "point defect", "of": {"defect": "O vacancy", "site": ["O", "48f", 0.4184, 0.125, 0.125]}, "method": {"name": "HSE06 supercell at one k-point, with the atoms held where r²SCAN left them after a search in PBEsol, and corrected for its size", "program": "VASP 6.6.1, with our DFT code for the band gap and the permittivities, and pydefect 0.10.1 for the correction", "known_error": "Seven anion vacancies' levels were 0.5 eV from measured ones on average."}, "notes": ["A charge more negative than −2 would be unusual for this defect, and isn't counted.", "The remaining notes are on the crystal's structure and ground state.", "The gap in r²SCAN is typically 20 to 30% too narrow, by our tests."], "caution": "Some of these results are doubtful; see the notes after them.", "structure": {"origin_choice": 2, "cell": {"a": 10.814}, "sites": [["La", "16c", 0, 0, 0], ["Zr", "16d", 0.5, 0.5, 0.5], ["O", "8a", 0.125, 0.125, 0.125], ["O", "48f", 0.4184, 0.125, 0.125]], "relaxed_in": "r²SCAN", "starting_structure": "a measured one from the Crystallography Open Database"}, "values": {"host_band_gap_eV": 5.6, "stable_charges": [2, 1, 0, -1], "further_charges_may_be_stable": true, "transition_levels": [{"charges": "+2/+1", "above_valence_band_eV": 3.76, "below_conduction_band_eV": 1.84}, {"charges": "+1/0", "above_valence_band_eV": 4.35, "below_conduction_band_eV": 1.25}, {"charges": "0/-1", "above_valence_band_eV": 4.66, "below_conduction_band_eV": 0.94}]}, "ground_state": {"method": "r²SCAN", "program": "our DFT code", "energy_above_hull_meV_per_atom": 0, "magnetic_order": "none"}, "notes_on_the_results": {"notes": ["Charges from +2 to −4 were calculated, in a supercell of 88 atoms whose images lie 10.8 Å apart. There, at one mean-value k-point, away from Γ, VASP relaxed 18 defect structures with PBEsol, and then, with r²SCAN, the best at each charge that the defect held. A relaxation stops, often at its first step in the second functional, once it is predicted to gain under 4 meV more in the first or 8 meV in the second, and that gain is counted. One that runs out of steps may have up to 50 meV left. The size correction (after Kumagai and Oba) uses a static permittivity of 30. Of two sites it is on the one that is lowest at a charge of +2, by 1.59 eV in PBEsol. Its other charges were started only there, and on another site its levels may differ.", "VASP then ran HSE06 on seven of the defect's structures and on the perfect cell, with the atoms held. Those are the states that were stable in r²SCAN or might become so, and the hybrid hasn't tested any other charge. The valence-band top is the perfect cell's highest level, moved by r²SCAN's step from its k-point to the true top, and the gap of 5.6 eV is HSE06's by our DFT code.", "The study in r²SCAN has these doubts. At a charge of −3, but for the move of the conduction-band bottom to HSE06's, electrons are bound hardly more deeply than in the perfect crystal, if at all, and may lie on the host. So that charge isn't counted. Whether a charge more negative than −1 is stable isn't known, since that turns on an energy that this method can't give. The hybrid ran only on its structures, so a level beside a charge of −3 isn't settled here either.", "At a charge of −2 it was run only without spin, between two states that have spin. So a lower state there may have been missed, and the level that skips it isn't settled.", "As the Fermi level rises through the gap, the defect's charge seems to go from +2 to +1, then 0, then −1, then −3, then −4. (+2/+1) lies 3.76 eV above the valence-band top and 1.84 eV below the conduction-band bottom. (+1/0) lies 4.35 eV above the valence-band top and 1.25 eV below the conduction-band bottom. (0/−1) lies 4.66 eV above the valence-band top and 0.94 eV below the conduction-band bottom. (−1/−3) isn't settled, and came out 4.79 eV above the valence-band top and 0.81 eV below the conduction-band bottom. It takes more than one electron at once, but there the charge −2 lies 0.02 eV higher, so near that a negative U isn't shown. (−3/−4) isn't settled, and came out 5.03 eV above the valence-band top and 0.57 eV below the conduction-band bottom.", "Counting from the valence-band top, the study from r²SCAN's energies, in the same gap, has (+2/+1) at 3.69 eV; (+1/0) at 4.28 eV; (0/−1) at 4.53 eV; (−1/−3) at 4.68 eV; (−3/−4) at 4.98 eV. Not all of that study's levels are settled.", "At a charge of +2, its 2 nearest Zr (at first 2.11 Å away) move about 0.25 Å outwards. At a charge of +1, with one unpaired electron and 55% of the atoms' spin on two Zr, its 2 nearest Zr (at first 2.11 Å away) move about 0.1 Å outwards. At a charge of 0, its 2 nearest Zr (at first 2.11 Å away) move about 0.05 Å outwards. At a charge of −1, with one unpaired electron and 77% of the atoms' spin on four Zr and two La, its 2 nearest Zr (at first 2.11 Å away) move by under 0.05 Å on average. At a charge of −3, with one unpaired electron and 77% of the atoms' spin on four Zr and two La, its 2 nearest Zr (at first 2.11 Å away) move about 0.05 Å outwards.", "At a charge of −3 or −4 the defect has more electrons than its kind usually holds. The extra electrons may be trapped on the host's atoms beside it, and no run shows whether they would be lower if trapped far away.", "HSE06 often makes so wide a gap too narrow, by a few tenths of an eV or, in the widest, by over 2 eV, so levels may lie further from one edge or both than is given, and one just inside the true gap may be missed.", "The remaining notes are on the crystal's structure and ground state.", "Learned potentials relaxed some other structures of this formula and put them higher, and DFT didn't calculate them, so one may still be lower."]}, "run_times": {"this_property": ["Our DFT code, r²SCAN single point (22 atoms, 3×3×3 k-mesh): 5 s on 4 vCPUs (AMD EPYC).", "Our DFT code, HSE06 single point (22 atoms, 16 k-points): 23 s on 16 vCPUs (AMD EPYC).", "Our DFT code, r²SCAN single point with band energies (22 atoms, 4×4×4 k-mesh, bands at 4 k-points): 12 s on 4 vCPUs (AMD EPYC).", "Our DFT code, r²SCAN DFPT Γ-point phonons, permittivity and Born charges with their ground state (22 atoms, 3×3×3 k-mesh, further k-points of its own for the field's response): 35 s on 16 vCPUs (AMD EPYC).", "pydefect, finite-size charge corrections, 28 runs: 2 to 3 s each on 4 vCPUs (AMD EPYC), summing to 75 s.", "Its runs, timed or not, include those on the perfect crystal, and the semilocal search for the defect's structures."]}}